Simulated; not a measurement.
{"formula": "YMgInS4", "space_group": "Imma", "property": "point defect", "of": {"defect": "In vacancy"}, "method": {"name": "r²SCAN supercell at one k-point, searched from several starting structures in PBEsol, corrected for its size, and set against HSE06's band edges", "program": "VASP 6.6.1, with our DFT code for the band edges and the permittivity, and pydefect 0.10.1 for the correction", "known_error": "This sort of defect wasn't checked systematically, but donors' levels deeper than 0.1 eV were 0.4 eV from measured ones on average, and anion vacancies' 0.6 eV, and localised holes were up to 0.8 eV too deep; formation energies were 0.5 eV off for Schottky and Frenkel pairs, nearly all in halides, and a like calculation of neutral oxygen vacancies was 0.8 eV off."}, "notes": ["Charges from +3 to −3 were calculated, in a supercell of 56 atoms whose images lie 11.0 Å apart. There, at one mean-value k-point, away from Γ, VASP relaxed 43 defect structures with PBEsol, and then, with r²SCAN, the best at each charge that the defect held. A relaxation stops, often at its first step in the second functional, once it is predicted to gain under 4 meV more in the first or 8 meV in the second, and that gain is counted. One that runs out of steps may have up to 50 meV left. The size correction (after Kumagai and Oba) uses a static permittivity of 12.4 to 12.7 by axis.", "The remaining notes are on the crystal's structure and ground state.", "The gap in r²SCAN is typically 20 to 30% too narrow, by our tests."], "caution": "Some of these results are doubtful; see the notes after them.", "values": {"host_band_gap_eV": 1.72, "stable_charges": null, "transition_levels": [{"charges": "+3/+1", "above_valence_band_eV": 0.94, "below_conduction_band_eV": 0.78}, {"charges": "+1/-3", "above_valence_band_eV": null, "below_conduction_band_eV": null}], "formation_energy_with_fermi_level_at_valence_band_top_eV": {"+3": -0.7, "+2": null, "+1": 1.19, "0": 2.84, "-1": null, "-3": 6.91}, "formation_energy_with_fermi_level_in_mid_gap_eV": 1.88, "growth_for_these_energies": {"favours_the_defect": "most", "chemical_potentials_from_elements_at_0_K_eV": {"In": -1.98}, "in_equilibrium_with": ["the phases into which the crystal would decompose, in its place", "elemental S", "solid MgS from the Materials Project", "solid MgIn₂S₄ from the Materials Project"]}, "opposite_growth": {"chemical_potentials_from_elements_at_0_K_eV": {"In": -0.24}, "in_equilibrium_with": ["the phases into which the crystal would decompose, in its place", "solid MgS from the Materials Project", "solid MgIn₂S₄ from the Materials Project", "solid InS from the Materials Project"], "adds_to_formation_energy_eV": 1.74}}, "structure": {"cell": {"a": 7.718, "b": 7.772, "c": 10.917}, "sites": [["Y", "4a", 0, 0, 0], ["Mg", "4c", 0.25, 0.25, 0.25], ["In", "4e", 0, 0.25, 0.6317], ["S", "8h", 0, 0.0213, 0.2485], ["S", "8i", 0.2446, 0.25, 0.0089]], "relaxed_in": "r²SCAN", "starting_structure": "a calculated one from the Alexandria database"}, "ground_state": {"method": "r²SCAN", "program": "our DFT code", "energy_above_hull_meV_per_atom": 28, "magnetic_order": "none"}, "notes_on_the_results": {"notes": ["Aligned by the mean electrostatic potential, HSE06's valence-band top lies 0.41 eV below r²SCAN's, and its conduction-band bottom 0.10 eV above r²SCAN's, whose gap is 1.21 eV with the supercell's settings. Unless it is said below, a deep level stays put while those edges move, so its depth changes by that edge's shift.", "The level (+3/+1) takes more than one electron at once, but a charge between may be stable, so a negative U isn't shown.", "At a charge of −3, its 4 nearest S (at first 2.49 Å away) move about 0.1 Å outwards. At a charge of +1, one S atom nearby moves 2.6 Å, into the empty site, and then has 2 S at 2.08 Å. At a charge of +3, one S atom nearby moves 2.2 Å, into the empty site, and then has 2 S at 1.97 to 2.09 Å, while one other S atom moves 2.2 Å towards the site, and 4 atoms have between them formed 3 S–S bonds of 1.97 to 2.09 Å.", "At a charge of −1 it or the atoms near it can rearrange, but the best such structure that was found misses being stable by 0.15 eV where it comes nearest: one S atom nearby moves 2.7 Å, into the empty site, and then has 1 S at 2.05 Å.", "These energies put the crystal 28 meV per atom above its competing phases of other formulas, which is within the functional's error, so it is taken as level with them, which narrows the chemical potentials' range or fixes them.", "The energy for the charge of −2 is that of a trapped hole, with its self-interaction taken out.", "At a charge of +3 at least one starting structure didn't settle, or rearranged the whole cell, and is left out. At a charge of −1 or above, the vacancy's holes can bond the anions around it in many ways. So further starting structures brought those anions together, or moved one towards the empty site. The most promising new structures, if any, were also relaxed in r²SCAN, and count where it finds them clearly lower. A still lower one isn't ruled out.", "With the Fermi level near enough to the valence-band top its energy is below zero, so it would form until it had pushed the Fermi level back.", "The size correction reaches 2.0 eV, so the energy at a charge of −3 is less sure. Only the nearest neighbours are listed, so longer bonds may be left out.", "Separate calculations, on this crystal or similar ones, suggest that, at a charge of −1 or −2, the vacancy may have a lower structure than this search found. So the values that this is estimated to change most aren't given, and others may be off by some tenths of an eV. The other values and notes are for the structures that were found, which may persist behind a barrier that wasn't calculated.", "At some charges this defect may be lower with a carrier that traps itself beside it, since such a trap wasn't sought at every charge. So the values that this is likeliest to change aren't given, and the others are for the structures that were found."]}, "run_times": {"this_property": ["Our DFT code, r²SCAN single point (14 atoms, 3×3×3 k-mesh): 11 s on 4 vCPUs (Intel Xeon).", "Our DFT code, HSE06 single point (14 atoms, 48 k-points): 53 s on 16 vCPUs (Intel Xeon).", "Our DFT code, r²SCAN single point with band energies (14 atoms, 4×4×4 k-mesh, bands at 4 k-points): 18 s on 4 vCPUs (Intel Xeon).", "Our DFT code, r²SCAN DFPT Γ-point phonons, permittivity and Born charges with their ground state (14 atoms, 4×4×4 k-mesh, 5×5×5 k-mesh for the density and further k-points of its own for the field's response): 68 s on 16 vCPUs (AMD EPYC).", "pydefect, finite-size charge corrections, 55 runs: 2 to 5 s each on 4 vCPUs, summing to 2.2 min.", "Its runs, timed or not, include those on the perfect crystal, and any on an element, but not those behind its hull of competing phases."]}}